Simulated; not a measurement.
{"formula": "MgCrZn4", "space_group": "F-43m", "property": "plasma frequency and Fermi velocity", "method": {"name": "r²SCAN", "program": "The DFT code and BoltzTraP2 26.3.1", "known_error": "In our tests on 28 metals, its plasma frequencies missed the measured ones by 13% in the median and were mostly too high, most of all in the magnets Fe and FeSn, at 1.7 and 2.6 times the measured."}, "notes": ["BoltzTraP2 interpolated the bands from 84 irreducible k-points. The sums over the Fermi surface are at 300 K, without spin–orbit coupling. The plasma frequency is Drude's, unscreened. All electrons are taken to have one mean free path λ, which isn't calculated. Correlations that make electrons heavier are left out.", "These are the figures of the magnetic order that is given, and can change much with that order.", "The remaining notes are on the crystal's structure and ground state.", "r²SCAN puts the magnetic metals Cr, Fe and Co too low in energy beside many of their compounds, so one that has been made can seem unstable, most of all where that element is among its competing phases.", "r²SCAN can give a metal moments that are too large, or that the real one lacks, and can choose the wrong order."], "structure": {"cell": {"a": 7.144}, "sites": [["Mg", "4a", 0, 0, 0], ["Cr", "4c", 0.25, 0.25, 0.25], ["Zn", "16e", 0.6245, 0.6245, 0.6245]], "relaxed_in": "r²SCAN", "starting_structure": "a calculated one from the Alexandria database"}, "values": {"plasma_frequency_eV": 4.46, "rms_fermi_velocity_1e5_m_per_s": 7.79, "resistivity_times_mean_free_path_1e-16_ohm_m2": 21.2, "spin_polarisation_of_current_percent": -87}, "ground_state": {"method": "r²SCAN", "program": "dft", "energy_above_hull_meV_per_atom": 37, "magnetic_order": "ferromagnetic"}, "notes_on_the_results": {"notes": ["The mean plasma frequency is 1.13 eV for the majority spin and 4.32 eV for the minority spin, which add in squares. In these sums the two spins have 0.05 and 0.14 states per eV and atom, with root-mean-square velocities of 3.86 and 8.77 × 10⁵ m/s. With one relaxation time, the current's spin polarisation is 87%, in favour of the minority spin."]}, "run_times": {"this_property": ["r²SCAN single point with band energies, 2 runs (6 atoms, 1,024 k-points, spin-polarised): 16 s (bands at 35 k-points) and 23 s (bands at 84 k-points) on 4 vCPUs (Intel Xeon).", "r²SCAN single point with band energies (6 atoms, 1,024 k-points, bands at 320 k-points, spin-polarised): 25 s on 16 vCPUs (AMD EPYC).", "BoltzTraP2, band interpolation and Boltzmann transport, 2 runs (6 atoms): 16 s (7 bands, 35 irreducible k-points) and 19 s (8 bands, 84 irreducible k-points) on 4 vCPUs (AMD EPYC).", "Together these used 12 vCPU-minutes."]}}